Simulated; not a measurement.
{"formula": "Mg3Rh3CuGa2", "space_group": "P-62m", "property": "plasma frequency and Fermi velocity", "method": {"name": "r²SCAN", "program": "The DFT code and BoltzTraP2 26.3.1", "known_error": "In our tests on 28 metals, its plasma frequencies missed the measured ones by 13% in the median and were mostly too high, most of all in the magnets Fe and FeSn, at 1.7 and 2.6 times the measured."}, "notes": ["BoltzTraP2 interpolated the bands from 336 irreducible k-points. The sums over the Fermi surface are at 300 K, without spin–orbit coupling. The plasma frequency is Drude's, unscreened. All electrons are taken to have one mean free path λ, which isn't calculated. Correlations that make electrons heavier are left out."], "values": {"plasma_frequency_eV": 4.97, "rms_fermi_velocity_1e5_m_per_s": 6.9, "resistivity_times_mean_free_path_1e-16_ohm_m2": 14.3, "lowest_plasma_frequency_eV": 4.35, "highest_plasma_frequency_eV": 5.25, "resistivity_times_mean_free_path_along_best_axis_1e-16_ohm_m2": 13.7, "resistivity_times_mean_free_path_along_worst_axis_1e-16_ohm_m2": 15.7}, "structure": {"cell": {"a": 7.202, "c": 2.909}, "sites": [["Mg", "3f", 0.28, 0, 0], ["Rh", "3g", 0.617, 0, 0.5], ["Cu", "1b", 0, 0, 0.5], ["Ga", "2c", "1/3", "2/3", 0]], "relaxed_in": "r²SCAN", "starting_structure": "a calculated one from the Alexandria database"}, "ground_state": {"method": "r²SCAN", "program": "dft", "energy_above_hull_meV_per_atom": 109, "magnetic_order": "none"}, "notes_on_the_results": {"notes": ["The plasma frequency is 5.25 eV in the ab plane and 4.35 along c, with a root mean square of 4.97. On their own k-mesh, these sums have 0.29 states per eV and atom at the Fermi level.", "The resistivity times λ is 13.7 × 10⁻¹⁶ Ω m² in the ab plane and 15.7 along c, with a harmonic mean of 14.3."]}, "run_times": {"this_property": ["r²SCAN single point with band energies, 2 runs (9 atoms, 504 k-points): 52 s (bands at 144 k-points) and 55 s (bands at 72 k-points) on 4 vCPUs (Intel Xeon).", "r²SCAN single point with band energies, 3 runs (9 atoms, 504 k-points): from 13 s to 26 s (both of those: bands at 320 k-points) on 16 vCPUs, summing to 63 s.", "BoltzTraP2, band interpolation and Boltzmann transport, 3 runs (9 atoms, 7 bands): from 9 s (72 irreducible k-points) to 10 s (336 irreducible k-points) on 4 vCPUs (AMD EPYC), summing to 28 s.", "Together these used 26 vCPU-minutes."]}}